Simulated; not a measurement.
{"formula": "AgGaS2", "space_group": "I-42d", "property": "relaxed structure and ground state", "method": {"name": "rev-vdW-DF2", "program": "VASP 6.6.1", "in_general": "The crystal is relaxed with density functional theory in VASP, a plane-wave PAW code, using rev-vdW-DF2, a nonlocal van der Waals functional, with spin. DFT starts from a learned potential's guess (PET-MAD or PET-OMat) where that lies near the starting structure, and from the starting structure too where the guess goes far. A few collinear magnetic orders are tried wherever a moment survives, and the relaxation keeps the starting symmetry unless such an order lowers it. All this is at 0 K, for perfectly ordered crystals, without zero-point energy, spin–orbit coupling or a Hubbard U. VASP gives the energies, forces and stresses, and our own optimiser moves the atoms and the cell, with the stress corrected for the finite cutoff."}, "structure": {"cell": {"a": 5.754, "c": 10.478}, "sites": [["Ag", "4a", 0, 0, 0], ["Ga", "4b", 0, 0, 0.5], ["S", "8d", 0.2848, 0.25, 0.125]], "relaxed_in": "rev-vdW-DF2", "starting_structure": "a measured one from the Crystallography Open Database", "before_relaxation": {"space_group": "I-42d", "cell": {"a": 5.743, "c": 10.26}, "sites": [["Ag", "4a", 0, 0, 0], ["Ga", "4b", 0, 0, 0.5], ["S", "8d", 0.28, 0.25, 0.125]]}}, "values": {"volume_Å3_per_atom": 21.68, "density_g_per_cm3": 4.63, "formation_energy_eV_per_atom": -0.525, "band_gap_eV": 0.88, "least_direct_gap_eV": 0.88, "magnetic_order": "none"}, "measured": ["Measured at an unlisted temperature: a = 5.743 Å and c = 10.260 Å (Hahn et al., Zeitschrift für anorganische und allgemeine Chemie, 1953; COD 1509348). The relaxed volume is 2.5% larger. In the measured cell, the relaxed fractional coordinates put every atom within 0.03 Å of its measured place."], "notes_on_the_results": {"notes": ["Relaxed AgGaS₂: space group I-42d, 8 atoms in the primitive cell, 21.68 Å³ per atom, 4.63 g/cm³", "Neighbours: Ag has 4 S at 2.54 Å [AgS₄ tetrahedron, angles 105 to 118°]. Ga has 4 S at 2.31 Å [GaS₄ tetrahedron]. S has 2 Ga at 2.31 Å (115° apart) and 2 Ag at 2.54 Å. The shortest Ag–Ag distance is 3.89 Å, Ag–Ga 3.89 Å and Ga–Ga 3.89 Å.", "Formation energy: −0.525 eV per atom, from fcc Ag (space group Fm-3m), α-Ga (space group Cmce) and orthorhombic S₈ (space group Fddd).", "Magnetism: no moments survive from a start with parallel spins.", "Band gap (rev-vdW-DF2): 0.88 eV, direct, at Γ."]}, "run_times": {"this_calculation": ["VASP, rev-vdW-DF2 single point, 3 runs (8 atoms): from 43 s (32 k-points, spin-polarised, light settings) to 66 s (147 k-points) on 16 vCPUs (AMD EPYC), summing to 2.8 min.", "The learned potential PET-OMat, finite-difference Hessian to precondition DFT's relaxation (8 atoms): 12 s on 4 vCPUs (AMD EPYC).", "VASP, rev-vdW-DF2 relaxation (8 atoms, 75 k-points, 3 steps): 74 s on 16 vCPUs (AMD EPYC).", "VASP, rev-vdW-DF2 single point with band energies (8 atoms, 147 k-points, bands at 93 k-points): 3.6 min on 16 vCPUs (AMD EPYC).", "Together these used 2.1 vCPU-hours."]}}